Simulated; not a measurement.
{"formula": "C13H11IN2O4S", "space_group": "P-1", "property": "electric field gradients and quadrupole couplings", "method": {"name": "r²SCAN+rVV10", "program": "dft", "known_error": "In our tests on 74 crystals, 83 quadrupole couplings of various elements lay typically 10% from the measured ones, and within 25% four times in five, though small ones can be far off."}, "notes": ["The gradients are for atoms at rest. Vzz is the tensor's principal value of largest size. A coupling is the size of eQVzz/h, for the isotope's tabulated quadrupole moment Q (Stone, IAEA, INDC(NDS)-0833, 2021). A site's number counts its element's sites in the structure's order.", "Spin–orbit coupling is left out, which can move the gradients at and beside I. In our tests it moved some heavy elements' by next to nothing, and Bi's in Bi₂Se₃ by over half.", "Our tests had no ²H, and no ¹⁴N in a molecule. Where water or a CH₃, NH₃ or NH₄ group turns, a measured coupling is an average, and can be far smaller.", "The remaining notes are on the crystal's structure and ground state.", "In a crystal of molecules, the gap in r²SCAN+rVV10 was typically 35 to 45% narrower than by G₀W₀ in our tests."], "caution": "Some of these results are doubtful; see the notes after them.", "structure": {"cell": {"a": 5.277, "b": 10.719, "c": 12.513, "alpha": 94.94, "beta": 93.82, "gamma": 100.03}, "sites": [["C", "2i", 0.0131, 0.1503, 0.0785], ["C", "2i", 0.0882, 0.9736, 0.7719], ["C", "2i", 0.1508, 0.9415, 0.8739], ["C", "2i", 0.1464, 0.0902, 0.2812], ["C", "2i", 0.2477, 0.2169, 0.1332], ["C", "2i", 0.2466, 0.6676, 0.2816], ["C", "2i", 0.2643, 0.0739, 0.7225], ["C", "2i", 0.3096, 0.1827, 0.2358], ["C", "2i", 0.3344, 0.5845, 0.2074], ["C", "2i", 0.3533, 0.6833, 0.3877], ["C", "2i", 0.3689, 0.4657, 0.6525], ["C", "2i", 0.4547, 0.3816, 0.5785], ["C", "2i", 0.4748, 0.4817, 0.7587], ["H", "2i", 0.1001, 0.7199, 0.2552], ["H", "2i", 0.2077, 0.0748, 0.6372], ["H", "2i", 0.205, 0.0663, 0.3607], ["H", "2i", 0.2614, 0.1683, 0.7626], ["H", "2i", 0.2201, 0.5181, 0.6284], ["H", "2i", 0.2526, 0.5717, 0.1245], ["H", "2i", 0.3293, 0.9876, 0.9191], ["H", "2i", 0.3365, 0.3352, 0.0155], ["H", "2i", 0.3723, 0.3675, 0.4959], ["H", "2i", 0.4642, 0.0597, 0.7319], ["H", "2i", 0.4894, 0.2288, 0.2799], ["O", "2i", 0.0744, 0.248, 0.9223], ["O", "2i", 0.1799, 0.6471, 0.7913], ["O", "2i", 0.2547, 0.5126, 0.938], ["O", "2i", 0.2942, 0.8711, 0.0649], ["N", "2i", 0.0749, 0.8229, 0.0272], ["N", "2i", 0.4041, 0.313, 0.0886], ["S", "2i", 0.3493, 0.583, 0.8518], ["I", "2i", 0.2261, 0.8081, 0.5023]], "relaxed_in": "r²SCAN+rVV10", "starting_structure": "a measured one from the Crystallography Open Database"}, "values": {"sites": {"C1": {"Vzz_1e21_V_per_m2": 2.83, "asymmetry": 0.6}, "C2": {"Vzz_1e21_V_per_m2": 2.72, "asymmetry": 0.2}, "C3": {"Vzz_1e21_V_per_m2": 3.11, "asymmetry": 0.38}, "C4": {"Vzz_1e21_V_per_m2": 3.39, "asymmetry": 0.12}, "C5": {"Vzz_1e21_V_per_m2": -2.79, "asymmetry": 0.31}, "C6": {"Vzz_1e21_V_per_m2": 2.84, "asymmetry": 0.29}, "C7": {"Vzz_1e21_V_per_m2": 0.87, "asymmetry": 0.1}, "C8": {"Vzz_1e21_V_per_m2": 2.22, "asymmetry": 0.52}, "C9": {"Vzz_1e21_V_per_m2": 3.35, "asymmetry": 0.26}, "C10": {"Vzz_1e21_V_per_m2": -3.32, "asymmetry": 0.28}, "C11": {"Vzz_1e21_V_per_m2": 3.1, "asymmetry": 0.15}, "C12": {"Vzz_1e21_V_per_m2": 2.6, "asymmetry": 0.17}, "C13": {"Vzz_1e21_V_per_m2": -2.16, "asymmetry": 0.05}, "H1": {"Vzz_1e21_V_per_m2": 2.84, "asymmetry": 0.06, "isotope": "2H", "quadrupole_coupling_size_MHz": 0.196, "highest_NQR_line_MHz": 0.15}, "H2": {"Vzz_1e21_V_per_m2": 2.81, "asymmetry": 0.04, "isotope": "2H", "quadrupole_coupling_size_MHz": 0.194, "highest_NQR_line_MHz": 0.148}, "H3": {"Vzz_1e21_V_per_m2": 2.81, "asymmetry": 0.05, "isotope": "2H", "quadrupole_coupling_size_MHz": 0.194, "highest_NQR_line_MHz": 0.148}, "H4": {"Vzz_1e21_V_per_m2": 2.76, "asymmetry": 0.02, "isotope": "2H", "quadrupole_coupling_size_MHz": 0.191, "highest_NQR_line_MHz": 0.144}, "H5": {"Vzz_1e21_V_per_m2": 2.84, "asymmetry": 0.05, "isotope": "2H", "quadrupole_coupling_size_MHz": 0.196, "highest_NQR_line_MHz": 0.15}, "H6": {"Vzz_1e21_V_per_m2": 2.72, "asymmetry": 0.06, "isotope": "2H", "quadrupole_coupling_size_MHz": 0.188, "highest_NQR_line_MHz": 0.144}, "H7": {"Vzz_1e21_V_per_m2": 2.8, "asymmetry": 0.05, "isotope": "2H", "quadrupole_coupling_size_MHz": 0.193, "highest_NQR_line_MHz": 0.147}, "H8": {"Vzz_1e21_V_per_m2": 3.11, "asymmetry": 0.18, "isotope": "2H", "quadrupole_coupling_size_MHz": 0.215, "highest_NQR_line_MHz": 0.171}, "H9": {"Vzz_1e21_V_per_m2": 2.87, "asymmetry": 0.07, "isotope": "2H", "quadrupole_coupling_size_MHz": 0.198, "highest_NQR_line_MHz": 0.152}, "H10": {"Vzz_1e21_V_per_m2": 2.78, "asymmetry": 0.04, "isotope": "2H", "quadrupole_coupling_size_MHz": 0.192, "highest_NQR_line_MHz": 0.146}, "H11": {"Vzz_1e21_V_per_m2": 2.83, "asymmetry": 0.09, "isotope": "2H", "quadrupole_coupling_size_MHz": 0.196, "highest_NQR_line_MHz": 0.151}, "O1": {"Vzz_1e21_V_per_m2": -21.2, "asymmetry": 0.82, "isotope": "17O", "quadrupole_coupling_size_MHz": 13.1, "highest_NQR_line_MHz": 3.57}, "O2": {"Vzz_1e21_V_per_m2": 11.3, "asymmetry": 0.19, "isotope": "17O", "quadrupole_coupling_size_MHz": 7.01, "highest_NQR_line_MHz": 2.09}, "O3": {"Vzz_1e21_V_per_m2": 11.8, "asymmetry": 0.09, "isotope": "17O", "quadrupole_coupling_size_MHz": 7.3, "highest_NQR_line_MHz": 2.18}, "O4": {"Vzz_1e21_V_per_m2": -21.8, "asymmetry": 0.73, "isotope": "17O", "quadrupole_coupling_size_MHz": 13.5, "highest_NQR_line_MHz": 3.73}, "N1": {"Vzz_1e21_V_per_m2": -2.16, "asymmetry": 0.36, "isotope": "14N", "quadrupole_coupling_size_MHz": 1.07, "highest_NQR_line_MHz": 0.897}, "N2": {"Vzz_1e21_V_per_m2": -8.79, "asymmetry": 0.53, "isotope": "14N", "quadrupole_coupling_size_MHz": 4.34, "highest_NQR_line_MHz": 3.83}, "S": {"Vzz_1e21_V_per_m2": 5.7, "asymmetry": 0.09, "isotope": "33S", "quadrupole_coupling_size_MHz": 9.56, "highest_NQR_line_MHz": 4.79}, "I": {"Vzz_1e21_V_per_m2": 107, "asymmetry": 0.09, "Vzz_axis": "towards a neighbouring C", "isotope": "127I", "quadrupole_coupling_size_MHz": 1784, "highest_NQR_line_MHz": 534}}}, "ground_state": {"method": "r²SCAN+rVV10", "program": "dft", "energy_above_hull_meV_per_atom": 372, "magnetic_order": "none"}, "notes_on_the_results": {"notes": ["By Löwdin's projections, I's p orbital along the axis of Vzz holds 1.10 electrons, and the two across it 1.94 each on average. These counts move charge from anions to cations, so they compare only between sites with like neighbours, and to about 0.03 electron. In our tests such counts followed large changes of a gradient, but not always those of about 10%.", "Where the asymmetry is near 1, Vzz's sign and axis say little."]}, "run_times": {"this_property": ["r²SCAN+rVV10 single point with electric field gradients (64 atoms, 72 k-points): 42 s on 16 vCPUs (Intel Xeon).", "r²SCAN+rVV10 single point (64 atoms, 72 k-points): 42 s on 16 vCPUs (AMD EPYC).", "Together these used 22 vCPU-minutes."]}}